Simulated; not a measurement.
{"material": "amorphous La₀.₈Hf₀.₂O₁.₃₇N₀.₁₅ on 4H-SiC", "family": "amorphous insulators on GaN and silicon carbide", "design": {"channel": "4H-SiC", "host": "La", "guest": "Hf", "share": 0.2, "nitrogen": 0.1}, "what": "one periodic stack of amorphous La₀.₈Hf₀.₂O₁.₃₇N₀.₁₅ and 4H-SiC(0001), with two interfaces", "formula": "Hf7La28C120H24N6O59Si120", "method": "Quenched from the melt with the learned potential PET-MAD, and partly relaxed in r²SCAN with the channel's inner planes held. The barriers use this stack's line-up, HSE06 edges for the channel, and dielectric-dependent PBE0 edges for the vibrating glass. The channel is two mirrored halves, whose backs are capped with hydrogen and face each other across a gap.", "check_against_measurements": {"summary": "Barriers for holes were compared with 18 photoemission values from three groups, mostly of simple oxides on GaN. A change of insulator within one group's values was 0.63 eV off, against 1.03 eV for predicting no change, but among the metal oxides alone it was hardly better than predicting no change. Barriers for electrons failed the same check (1.6 eV off, no better than no change), and oxynitrides, the interface's own dipole and the other properties are unchecked.", "properties": {"barrier for holes": {"bar": "missed, with an error in a change of 0.63 eV, where 0.5 was allowed and predicting no change gives 1.03", "least_change_taken_as_resolved": "0.65 eV"}}, "failed": {"barrier for electrons": "an error in a change of 1.63 eV, against a bar of 0.50 and 1.60 for predicting no change"}}, "known_limit": "Against 12 measured cases on GaN and SiC, ten of this method's conduction edges were within about 0.8 eV, as often high as low. MgO's was about 3 eV too low, and that of an oxide of Al and Ti 1.5 eV too high. So a change in the barrier for electrons between insulators was no better than predicting none.", "caveats": ["By our own rule, a cell is partly crystallised if its cations' strongest Bragg peak is over half a perfect crystal's. Glassy ones have 0.15 to 0.4 of it, and some lie between.", "The hybrid's gaps of these glasses can miss those of real films by about 2 eV either way. Silica's is 9.9 eV against a measured 8.9 (Afanas'ev and Stesmans, 2000), and MgO's barriers on GaN are 2.3 eV for holes and 0.1 for electrons, against a measured 1.2 and 2.8 (Supardan and colleagues, 2019)."], "caution": "Some of these results are doubtful; see the notes after them.", "quench_ps": 13.8, "partly_crystallised": false, "strongest_bragg_peak_of_the_cations": 0.422, "barriers_ev": {"electrons": -0.016, "holes": 0.957}, "r2scan_gap_at_one_k_point_ev": 1.397, "largest_force_left_ev_angstrom": 0.11, "structure_from_learned_potential": {"lattice_angstrom": [[9.228, 5.328, 0.0], [-9.228, 5.328, 0.0], [0.0, 0.0, 45.887]], "sites_fractional": [["Si", 0.0019, 0.5048, 0.5969], ["Si", 0.1711, 0.8388, 0.5979], ["Si", 0.002, 0.0042, 0.5987], ["Si", 0.1694, 0.336, 0.5963], ["Si", 0.3338, 0.6678, 0.5973], ["Si", 0.3339, 0.1678, 0.5978], ["Si", 0.5057, 0.4984, 0.5976], ["Si", 0.6657, 0.8281, 0.5979], ["Si", 0.5047, 0.9991, 0.5971], ["Si", 0.6616, 0.3262, 0.5978], ["Si", 0.8359, 0.6686, 0.5983], ["Si", 0.839, 0.1747, 0.5959], ["C", 0.1679, 0.6701, 0.5838], ["C", 0.3375, 0.0017, 0.584], ["C", 0.1664, 0.1677, 0.5835], ["C", 0.3375, 0.5019, 0.5842], ["C", 0.5016, 0.8316, 0.5837], ["C", 0.5003, 0.3316, 0.5832], ["C", 0.6702, 0.6667, 0.5835], ["C", 0.8332, 0.0009, 0.585], ["C", 0.6689, 0.1661, 0.583], ["C", 0.8317, 0.4986, 0.5848], ["C", 0.0025, 0.8368, 0.5848], ["C", 0.0047, 0.3397, 0.5829], ["Si", 0.1668, 0.6674, 0.5424], ["Si", 0.334, 0.0002, 0.5427], ["Si", 0.1664, 0.1665, 0.5424], ["Si", 0.3343, 0.5003, 0.5426], ["Si", 0.5002, 0.8329, 0.5424], ["Si", 0.5, 0.3329, 0.5424], ["Si", 0.6673, 0.6666, 0.5425], ["Si", 0.8331, 0.9998, 0.5429], ["Si", 0.6666, 0.1665, 0.5421], ["Si", 0.8326, 0.4997, 0.5429], ["Si", 0.0004, 0.8342, 0.5429], ["Si", 0.0009, 0.3347, 0.5419], ["C", 0.1667, 0.5, 0.5287], ["C", 0.3333, 0.8333, 0.5287], ["C", 0.1667, 1.0, 0.5287], ["C", 0.3333, 0.3333, 0.5287], ["C", 0.5, 0.6667, 0.5287], ["C", 0.5, 0.1667, 0.5287], ["C", 0.6667, 0.5, 0.5287], ["C", 0.8333, 0.8333, 0.5287], ["C", 0.6667, 1.0, 0.5287], ["C", 0.8333, 0.3333, 0.5287], ["C", 0.0, 0.6667, 0.5287], ["C", 0.0, 0.1667, 0.5287], ["Si", 0.1667, 0.5, 0.4875], ["Si", 0.3333, 0.8333, 0.4875], ["Si", 0.1667, 1.0, 0.4875], ["Si", 0.3333, 0.3333, 0.4875], ["Si", 0.5, 0.6667, 0.4875], ["Si", 0.5, 0.1667, 0.4875], ["Si", 0.6667, 0.5, 0.4875], ["Si", 0.8333, 0.8333, 0.4875], ["Si", 0.6667, 1.0, 0.4875], ["Si", 0.8333, 0.3333, 0.4875], ["Si", 0.0, 0.6667, 0.4875], ["Si", 0.0, 0.1667, 0.4875], ["C", 0.1667, 0.6667, 0.4737], ["C", 0.3333, 0.0, 0.4737], ["C", 0.1667, 0.1667, 0.4737], ["C", 0.3333, 0.5, 0.4737], ["C", 0.5, 0.8333, 0.4737], ["C", 0.5, 0.3333, 0.4737], ["C", 0.6667, 0.6667, 0.4737], ["C", 0.8333, 0.0, 0.4737], ["C", 0.6667, 0.1667, 0.4737], ["C", 0.8333, 0.5, 0.4737], ["C", 0.0, 0.8333, 0.4737], ["C", 0.0, 0.3333, 0.4737], ["Si", 0.1667, 0.6667, 0.4326], ["Si", 0.3333, 0.0, 0.4326], ["Si", 0.1667, 0.1667, 0.4326], ["Si", 0.3333, 0.5, 0.4326], ["Si", 0.5, 0.8333, 0.4326], ["Si", 0.5, 0.3333, 0.4326], ["Si", 0.6667, 0.6667, 0.4326], ["Si", 0.8333, 0.0, 0.4326], ["Si", 0.6667, 0.1667, 0.4326], ["Si", 0.8333, 0.5, 0.4326], ["Si", 0.0, 0.8333, 0.4326], ["Si", 0.0, 0.3333, 0.4326], ["C", 1.0, 0.5, 0.419], ["C", 0.1667, 0.8333, 0.419], ["C", 0.0, 0.0, 0.419], ["C", 0.1667, 0.3333, 0.419], ["C", 0.3333, 0.6667, 0.419], ["C", 0.3333, 0.1667, 0.419], ["C", 0.5, 0.5, 0.419], ["C", 0.6667, 0.8333, 0.419], ["C", 0.5, 1.0, 0.419], ["C", 0.6667, 0.3333, 0.419], ["C", 0.8333, 0.6667, 0.419], ["C", 0.8333, 0.1667, 0.419], ["Si", 1.0, 0.5, 0.3777], ["Si", 0.1667, 0.8333, 0.3777], ["Si", 0.0, 0.0, 0.3777], ["Si", 0.1667, 0.3333, 0.3777], ["Si", 0.3333, 0.6667, 0.3777], ["Si", 0.3333, 0.1667, 0.3777], ["Si", 0.5, 0.5, 0.3777], ["Si", 0.6667, 0.8333, 0.3777], ["Si", 0.5, 1.0, 0.3777], ["Si", 0.6667, 0.3333, 0.3777], ["Si", 0.8333, 0.6667, 0.3777], ["Si", 0.8333, 0.1667, 0.3777], ["C", 0.1667, 0.6667, 0.364], ["C", 0.3333, 0.0, 0.364], ["C", 0.1667, 0.1667, 0.364], ["C", 0.3333, 0.5, 0.364], ["C", 0.5, 0.8333, 0.364], ["C", 0.5, 0.3333, 0.364], ["C", 0.6667, 0.6667, 0.364], ["C", 0.8333, 0.0, 0.364], ["C", 0.6667, 0.1667, 0.364], ["C", 0.8333, 0.5, 0.364], ["C", 0.0, 0.8333, 0.364], ["C", 0.0, 0.3333, 0.364], ["H", 0.1667, 0.6667, 0.3407], ["H", 0.3333, 0.0, 0.3407], ["H", 0.1667, 0.1667, 0.3407], ["H", 0.3333, 0.5, 0.3407], ["H", 0.5, 0.8333, 0.3407], ["H", 0.5, 0.3333, 0.3407], ["H", 0.6667, 0.6667, 0.3407], ["H", 0.8333, 0.0, 0.3407], ["H", 0.6667, 0.1667, 0.3407], ["H", 0.8333, 0.5, 0.3407], ["H", 0.0, 0.8333, 0.3407], ["H", 0.0, 0.3333, 0.3407], ["Si", 0.0017, 0.5056, 0.0006], ["Si", 0.1705, 0.8335, 0.9994], ["Si", 0.001, 0.0, 0.9985], ["Si", 0.1645, 0.3325, 0.9986], ["Si", 0.332, 0.6619, 0.9999], ["Si", 0.3402, 0.1648, 0.9999], ["Si", 0.4935, 0.4933, 0.0003], ["Si", 0.663, 0.8319, 0.9979], ["Si", 0.4978, 0.9955, 0.0003], ["Si", 0.6671, 0.3346, 0.0044], ["Si", 0.8243, 0.6633, 0.0001], ["Si", 0.8324, 0.1717, 0.9974], ["C", 0.1685, 0.668, 0.0143], ["C", 0.3336, 0.9982, 0.0144], ["C", 0.1691, 0.1659, 0.0122], ["C", 0.3294, 0.4956, 0.0141], ["C", 0.4988, 0.8306, 0.0137], ["C", 0.4995, 0.3322, 0.0152], ["C", 0.6606, 0.6648, 0.0136], ["C", 0.8336, 0.0017, 0.0119], ["C", 0.6655, 0.1647, 0.0137], ["C", 0.8337, 0.5023, 0.0146], ["C", 0.9985, 0.8314, 0.0122], ["C", 0.9988, 0.3348, 0.0129], ["Si", 0.1674, 0.6671, 0.0549], ["Si", 0.3331, 0.9994, 0.055], ["Si", 0.167, 0.1665, 0.0541], ["Si", 0.3324, 0.4992, 0.0548], ["Si", 0.4999, 0.8326, 0.0546], ["Si", 0.4998, 0.3332, 0.0557], ["Si", 0.6654, 0.6668, 0.0546], ["Si", 0.8334, 0.0005, 0.0538], ["Si", 0.6668, 0.1662, 0.055], ["Si", 0.8334, 0.5005, 0.0555], ["Si", 0.9998, 0.8333, 0.0541], ["Si", 0.9999, 0.3333, 0.0543], ["C", 0.1667, 0.5, 0.0685], ["C", 0.3333, 0.8333, 0.0685], ["C", 0.1667, 1.0, 0.0685], ["C", 0.3333, 0.3333, 0.0685], ["C", 0.5, 0.6667, 0.0685], ["C", 0.5, 0.1667, 0.0685], ["C", 0.6667, 0.5, 0.0685], ["C", 0.8333, 0.8333, 0.0685], ["C", 0.6667, 1.0, 0.0685], ["C", 0.8333, 0.3333, 0.0685], ["C", 0.0, 0.6667, 0.0685], ["C", 0.0, 0.1667, 0.0685], ["Si", 0.1667, 0.5, 0.1097], ["Si", 0.3333, 0.8333, 0.1097], ["Si", 0.1667, 1.0, 0.1097], ["Si", 0.3333, 0.3333, 0.1097], ["Si", 0.5, 0.6667, 0.1097], ["Si", 0.5, 0.1667, 0.1097], ["Si", 0.6667, 0.5, 0.1097], ["Si", 0.8333, 0.8333, 0.1097], ["Si", 0.6667, 1.0, 0.1097], ["Si", 0.8333, 0.3333, 0.1097], ["Si", 0.0, 0.6667, 0.1097], ["Si", 0.0, 0.1667, 0.1097], ["C", 0.1667, 0.6667, 0.1235], ["C", 0.3333, 0.0, 0.1235], ["C", 0.1667, 0.1667, 0.1235], ["C", 0.3333, 0.5, 0.1235], ["C", 0.5, 0.8333, 0.1235], ["C", 0.5, 0.3333, 0.1235], ["C", 0.6667, 0.6667, 0.1235], ["C", 0.8333, 0.0, 0.1235], ["C", 0.6667, 0.1667, 0.1235], ["C", 0.8333, 0.5, 0.1235], ["C", 0.0, 0.8333, 0.1235], ["C", 0.0, 0.3333, 0.1235], ["Si", 0.1667, 0.6667, 0.1646], ["Si", 0.3333, 0.0, 0.1646], ["Si", 0.1667, 0.1667, 0.1646], ["Si", 0.3333, 0.5, 0.1646], ["Si", 0.5, 0.8333, 0.1646], ["Si", 0.5, 0.3333, 0.1646], ["Si", 0.6667, 0.6667, 0.1646], ["Si", 0.8333, 0.0, 0.1646], ["Si", 0.6667, 0.1667, 0.1646], ["Si", 0.8333, 0.5, 0.1646], ["Si", 0.0, 0.8333, 0.1646], ["Si", 0.0, 0.3333, 0.1646], ["C", 1.0, 0.5, 0.1782], ["C", 0.1667, 0.8333, 0.1782], ["C", 0.0, 0.0, 0.1782], ["C", 0.1667, 0.3333, 0.1782], ["C", 0.3333, 0.6667, 0.1782], ["C", 0.3333, 0.1667, 0.1782], ["C", 0.5, 0.5, 0.1782], ["C", 0.6667, 0.8333, 0.1782], ["C", 0.5, 1.0, 0.1782], ["C", 0.6667, 0.3333, 0.1782], ["C", 0.8333, 0.6667, 0.1782], ["C", 0.8333, 0.1667, 0.1782], ["Si", 1.0, 0.5, 0.2195], ["Si", 0.1667, 0.8333, 0.2195], ["Si", 0.0, 0.0, 0.2195], ["Si", 0.1667, 0.3333, 0.2195], ["Si", 0.3333, 0.6667, 0.2195], ["Si", 0.3333, 0.1667, 0.2195], ["Si", 0.5, 0.5, 0.2195], ["Si", 0.6667, 0.8333, 0.2195], ["Si", 0.5, 1.0, 0.2195], ["Si", 0.6667, 0.3333, 0.2195], ["Si", 0.8333, 0.6667, 0.2195], ["Si", 0.8333, 0.1667, 0.2195], ["C", 0.1667, 0.6667, 0.2332], ["C", 0.3333, 0.0, 0.2332], ["C", 0.1667, 0.1667, 0.2332], ["C", 0.3333, 0.5, 0.2332], ["C", 0.5, 0.8333, 0.2332], ["C", 0.5, 0.3333, 0.2332], ["C", 0.6667, 0.6667, 0.2332], ["C", 0.8333, 0.0, 0.2332], ["C", 0.6667, 0.1667, 0.2332], ["C", 0.8333, 0.5, 0.2332], ["C", 0.0, 0.8333, 0.2332], ["C", 0.0, 0.3333, 0.2332], ["H", 0.1667, 0.6667, 0.2565], ["H", 0.3333, 0.0, 0.2565], ["H", 0.1667, 0.1667, 0.2565], ["H", 0.3333, 0.5, 0.2565], ["H", 0.5, 0.8333, 0.2565], ["H", 0.5, 0.3333, 0.2565], ["H", 0.6667, 0.6667, 0.2565], ["H", 0.8333, 0.0, 0.2565], ["H", 0.6667, 0.1667, 0.2565], ["H", 0.8333, 0.5, 0.2565], ["H", 0.0, 0.8333, 0.2565], ["H", 0.0, 0.3333, 0.2565], ["O", 0.3425, 0.2371, 0.7414], ["O", 0.5154, 0.005, 0.8364], ["La", 0.375, 0.2874, 0.7929], ["La", 0.9272, 0.8408, 0.6736], ["O", 0.0518, 0.4093, 0.7438], ["La", 0.0392, 0.6493, 0.7391], ["O", 0.1554, 0.3278, 0.9631], ["O", 0.9348, 0.2131, 0.7986], ["O", 0.8348, 0.0141, 0.8991], ["O", 0.8577, 0.965, 0.8374], ["O", 0.8581, 0.3303, 0.8546], ["La", 0.4181, 0.0733, 0.6676], ["O", 0.5287, 0.6711, 0.8356], ["O", 0.8567, 0.202, 0.6316], ["La", 0.716, 0.0121, 0.6624], ["O", 0.0016, 0.5255, 0.9657], ["O", 0.6589, 0.8145, 0.634], ["O", 0.0034, 0.1903, 0.6836], ["O", 0.1695, 0.0349, 0.6908], ["N", 0.211, 0.6672, 0.7882], ["La", 0.1002, 0.6224, 0.8511], ["Hf", 0.8295, 0.0077, 0.9425], ["O", 0.2737, 0.2367, 0.84], ["La", 0.7772, 0.5795, 0.7964], ["La", 0.6039, 0.2155, 0.9386], ["O", 0.8096, 0.4113, 0.9171], ["O", 0.0136, 0.677, 0.6871], ["O", 0.2739, 0.4288, 0.7799], ["Hf", 0.0854, 0.4374, 0.7886], ["O", 0.5833, 0.5634, 0.7692], ["La", 0.9862, 0.7027, 0.9332], ["O", 0.1857, 0.8722, 0.8451], ["O", 0.5208, 0.4997, 0.6327], ["O", 0.4986, 0.9962, 0.9651], ["O", 0.8423, 0.6721, 0.6341], ["La", 0.4673, 0.6073, 0.6674], ["La", 0.8658, 0.1827, 0.7259], ["O", 0.0083, 0.5136, 0.6338], ["O", 0.1565, 0.3324, 0.8949], ["O", 0.808, 0.6879, 0.8989], ["La", 0.46, 0.6775, 0.7898], ["O", 0.1651, 0.0019, 0.8994], ["La", 0.9974, 0.2221, 0.8535], ["Hf", 0.1779, 0.0457, 0.7371], ["O", 0.8644, 0.3461, 0.6892], ["N", 0.3246, 0.1666, 0.6345], ["La", 0.371, 0.4604, 0.8657], ["O", 0.7585, 0.8925, 0.7024], ["La", 0.9693, 0.8714, 0.8675], ["La", 0.3665, 0.8117, 0.9296], ["La", 0.3725, 0.0942, 0.8681], ["O", 0.5238, 0.0537, 0.7735], ["La", 0.2672, 0.4134, 0.727], ["La", 0.615, 0.893, 0.8657], ["La", 0.2956, 0.9137, 0.7973], ["O", 0.2363, 0.8883, 0.7418], ["La", 0.602, 0.6256, 0.9307], ["N", 0.8254, 0.1803, 0.9597], ["Hf", 0.1911, 0.1936, 0.6602], ["N", 0.6625, 0.8337, 0.9605], ["O", 0.157, 0.4514, 0.8334], ["O", 0.1817, 0.8361, 0.964], ["O", 0.6812, 0.8748, 0.763], ["O", 0.1615, 0.3353, 0.6326], ["O", 0.8914, 0.6431, 0.8427], ["O", 0.8031, 0.6483, 0.9649], ["O", 0.647, 0.3044, 0.6332], ["O", 0.8921, 0.4534, 0.7852], ["Hf", 0.1845, 0.6968, 0.6621], ["O", 0.1277, 0.64, 0.9021], ["O", 0.0268, 0.1081, 0.7421], ["O", 0.1778, 0.8409, 0.6341], ["O", 0.4743, 0.7016, 0.8974], ["O", 0.1821, 0.5205, 0.6823], ["O", 0.4778, 0.4667, 0.9656], ["O", 0.001, 0.0042, 0.9619], ["O", 0.3304, 0.653, 0.9648], ["O", 0.4622, 0.6586, 0.7258], ["O", 0.6005, 0.3519, 0.82], ["La", 0.0209, 0.3934, 0.9286], ["La", 0.7251, 0.4448, 0.8739], ["N", 0.8881, 0.7505, 0.7534], ["O", 0.615, 0.0794, 0.7017], ["O", 0.6899, 0.6144, 0.6961], ["La", 0.918, 0.9834, 0.7862], ["Hf", 0.0109, 0.357, 0.6612], ["Hf", 0.6931, 0.7207, 0.7341], ["O", 0.5116, 0.0316, 0.9017], ["O", 0.0029, 0.0145, 0.6351], ["O", 0.3465, 0.8351, 0.686], ["N", 0.4738, 0.3377, 0.8963], ["La", 0.6988, 0.2021, 0.8077], ["O", 0.3686, 0.1685, 0.9649], ["O", 0.1718, 0.0412, 0.7835], ["O", 0.3262, 0.6689, 0.6331], ["La", 0.7555, 0.4751, 0.667], ["La", 0.2439, 0.2125, 0.9297], ["La", 0.4727, 0.8963, 0.732], ["O", 0.5187, 0.9973, 0.6328], ["O", 0.3385, 0.3601, 0.6834]]}, "structure_after_r2scan": {"lattice_angstrom": [[9.228, 5.328, 0.0], [-9.228, 5.328, 0.0], [0.0, 0.0, 45.887]], "sites_fractional": [["Si", 0.0009, 0.5046, 0.5966], ["Si", 0.1704, 0.8386, 0.5975], ["Si", 0.0005, 0.0037, 0.5983], ["Si", 0.168, 0.3359, 0.596], ["Si", 0.3331, 0.6677, 0.5969], ["Si", 0.3329, 0.1681, 0.5976], ["Si", 0.5046, 0.4988, 0.5973], ["Si", 0.6646, 0.8284, 0.5977], ["Si", 0.5039, 0.9996, 0.5966], ["Si", 0.6609, 0.3268, 0.5975], ["Si", 0.8349, 0.6689, 0.598], ["Si", 0.8376, 0.1746, 0.5958], ["C", 0.1671, 0.6698, 0.5835], ["C", 0.3367, 0.002, 0.5837], ["C", 0.1654, 0.1678, 0.5834], ["C", 0.3363, 0.5016, 0.584], ["C", 0.5006, 0.8318, 0.5834], ["C", 0.4995, 0.3322, 0.583], ["C", 0.6693, 0.667, 0.5834], ["C", 0.8323, 0.0011, 0.5848], ["C", 0.6682, 0.1667, 0.5828], ["C", 0.8312, 0.4991, 0.5847], ["C", 0.0018, 0.8367, 0.5846], ["C", 0.0036, 0.3394, 0.5827], ["Si", 0.1667, 0.6673, 0.5424], ["Si", 0.334, 0.0004, 0.5426], ["Si", 0.1663, 0.1665, 0.5424], ["Si", 0.3341, 0.5002, 0.5426], ["Si", 0.5001, 0.8328, 0.5424], ["Si", 0.4998, 0.3329, 0.5424], ["Si", 0.6672, 0.6666, 0.5425], ["Si", 0.8329, 0.9998, 0.5429], ["Si", 0.6666, 0.1666, 0.5421], ["Si", 0.8324, 0.4996, 0.5428], ["Si", 0.0003, 0.8341, 0.5429], ["Si", 0.0007, 0.3346, 0.5419], ["C", 0.1667, 0.5, 0.5287], ["C", 0.3333, 0.8333, 0.5287], ["C", 0.1667, 1.0, 0.5287], ["C", 0.3333, 0.3333, 0.5287], ["C", 0.5, 0.6667, 0.5287], ["C", 0.5, 0.1667, 0.5287], ["C", 0.6667, 0.5, 0.5287], ["C", 0.8333, 0.8333, 0.5287], ["C", 0.6667, 1.0, 0.5287], ["C", 0.8333, 0.3333, 0.5287], ["C", 0.0, 0.6667, 0.5287], ["C", 0.0, 0.1667, 0.5287], ["Si", 0.1667, 0.5, 0.4875], ["Si", 0.3333, 0.8333, 0.4875], ["Si", 0.1667, 1.0, 0.4875], ["Si", 0.3333, 0.3333, 0.4875], ["Si", 0.5, 0.6667, 0.4875], ["Si", 0.5, 0.1667, 0.4875], ["Si", 0.6667, 0.5, 0.4875], ["Si", 0.8333, 0.8333, 0.4875], ["Si", 0.6667, 1.0, 0.4875], ["Si", 0.8333, 0.3333, 0.4875], ["Si", 0.0, 0.6667, 0.4875], ["Si", 0.0, 0.1667, 0.4875], ["C", 0.1667, 0.6667, 0.4737], ["C", 0.3333, 0.0, 0.4737], ["C", 0.1667, 0.1667, 0.4737], ["C", 0.3333, 0.5, 0.4737], ["C", 0.5, 0.8333, 0.4737], ["C", 0.5, 0.3333, 0.4737], ["C", 0.6667, 0.6667, 0.4737], ["C", 0.8333, 0.0, 0.4737], ["C", 0.6667, 0.1667, 0.4737], ["C", 0.8333, 0.5, 0.4737], ["C", 0.0, 0.8333, 0.4737], ["C", 0.0, 0.3333, 0.4737], ["Si", 0.1667, 0.6667, 0.4326], ["Si", 0.3333, 0.0, 0.4326], ["Si", 0.1667, 0.1667, 0.4326], ["Si", 0.3333, 0.5, 0.4326], ["Si", 0.5, 0.8333, 0.4326], ["Si", 0.5, 0.3333, 0.4326], ["Si", 0.6667, 0.6667, 0.4326], ["Si", 0.8333, 0.0, 0.4326], ["Si", 0.6667, 0.1667, 0.4326], ["Si", 0.8333, 0.5, 0.4326], ["Si", 0.0, 0.8333, 0.4326], ["Si", 0.0, 0.3333, 0.4326], ["C", 1.0, 0.5, 0.419], ["C", 0.1667, 0.8333, 0.419], ["C", 0.0, 0.0, 0.419], ["C", 0.1667, 0.3333, 0.419], ["C", 0.3333, 0.6667, 0.419], ["C", 0.3333, 0.1667, 0.419], ["C", 0.5, 0.5, 0.419], ["C", 0.6667, 0.8333, 0.419], ["C", 0.5, 1.0, 0.419], ["C", 0.6667, 0.3333, 0.419], ["C", 0.8333, 0.6667, 0.419], ["C", 0.8333, 0.1667, 0.419], ["Si", 1.0, 0.5, 0.3777], ["Si", 0.1667, 0.8333, 0.3777], ["Si", 0.0, 0.0, 0.3777], ["Si", 0.1667, 0.3333, 0.3777], ["Si", 0.3333, 0.6667, 0.3777], ["Si", 0.3333, 0.1667, 0.3777], ["Si", 0.5, 0.5, 0.3777], ["Si", 0.6667, 0.8333, 0.3777], ["Si", 0.5, 1.0, 0.3777], ["Si", 0.6667, 0.3333, 0.3777], ["Si", 0.8333, 0.6667, 0.3777], ["Si", 0.8333, 0.1667, 0.3777], ["C", 0.1667, 0.6667, 0.364], ["C", 0.3333, 0.0, 0.364], ["C", 0.1667, 0.1667, 0.364], ["C", 0.3333, 0.5, 0.364], ["C", 0.5, 0.8333, 0.364], ["C", 0.5, 0.3333, 0.364], ["C", 0.6667, 0.6667, 0.364], ["C", 0.8333, 0.0, 0.364], ["C", 0.6667, 0.1667, 0.364], ["C", 0.8333, 0.5, 0.364], ["C", 0.0, 0.8333, 0.364], ["C", 0.0, 0.3333, 0.364], ["H", 0.1667, 0.6667, 0.3407], ["H", 0.3333, 0.0, 0.3407], ["H", 0.1667, 0.1667, 0.3407], ["H", 0.3333, 0.5, 0.3407], ["H", 0.5, 0.8333, 0.3407], ["H", 0.5, 0.3333, 0.3407], ["H", 0.6667, 0.6667, 0.3407], ["H", 0.8333, 0.0, 0.3407], ["H", 0.6667, 0.1667, 0.3407], ["H", 0.8333, 0.5, 0.3407], ["H", 0.0, 0.8333, 0.3407], ["H", 0.0, 0.3333, 0.3407], ["Si", 0.0016, 0.5051, 0.0007], ["Si", 0.1699, 0.8324, 0.9995], ["Si", 0.0012, 0.9983, 0.9986], ["Si", 0.1654, 0.3311, 0.9987], ["Si", 0.3295, 0.6591, 0.9998], ["Si", 0.3395, 0.1629, 0.9998], ["Si", 0.4942, 0.4944, 0.0001], ["Si", 0.6622, 0.8308, 0.9976], ["Si", 0.4949, 0.9927, 0.0003], ["Si", 0.6662, 0.3337, 0.0096], ["Si", 0.8234, 0.6627, 0.9999], ["Si", 0.8341, 0.171, 0.9969], ["C", 0.1675, 0.6669, 0.0144], ["C", 0.3329, 0.9972, 0.0145], ["C", 0.1691, 0.1645, 0.0122], ["C", 0.3299, 0.4947, 0.0141], ["C", 0.4976, 0.8291, 0.0134], ["C", 0.4989, 0.3317, 0.0151], ["C", 0.6607, 0.6644, 0.0135], ["C", 0.8335, 0.0012, 0.0117], ["C", 0.6652, 0.1644, 0.013], ["C", 0.8328, 0.5011, 0.0147], ["C", 0.9977, 0.8298, 0.0121], ["C", 0.9992, 0.3345, 0.0126], ["Si", 0.1675, 0.6669, 0.0548], ["Si", 0.3324, 0.9986, 0.055], ["Si", 0.1669, 0.1658, 0.054], ["Si", 0.3325, 0.4993, 0.0547], ["Si", 0.4991, 0.8317, 0.0544], ["Si", 0.4989, 0.3332, 0.0562], ["Si", 0.6653, 0.6672, 0.0544], ["Si", 0.8337, 0.0004, 0.0536], ["Si", 0.6666, 0.1654, 0.0555], ["Si", 0.834, 0.5011, 0.0561], ["Si", 0.9995, 0.8331, 0.054], ["Si", 0.0004, 0.3332, 0.0541], ["C", 0.1667, 0.5, 0.0685], ["C", 0.3333, 0.8333, 0.0685], ["C", 0.1667, 1.0, 0.0685], ["C", 0.3333, 0.3333, 0.0685], ["C", 0.5, 0.6667, 0.0685], ["C", 0.5, 0.1667, 0.0685], ["C", 0.6667, 0.5, 0.0685], ["C", 0.8333, 0.8333, 0.0685], ["C", 0.6667, 1.0, 0.0685], ["C", 0.8333, 0.3333, 0.0685], ["C", 0.0, 0.6667, 0.0685], ["C", 0.0, 0.1667, 0.0685], ["Si", 0.1667, 0.5, 0.1097], ["Si", 0.3333, 0.8333, 0.1097], ["Si", 0.1667, 1.0, 0.1097], ["Si", 0.3333, 0.3333, 0.1097], ["Si", 0.5, 0.6667, 0.1097], ["Si", 0.5, 0.1667, 0.1097], ["Si", 0.6667, 0.5, 0.1097], ["Si", 0.8333, 0.8333, 0.1097], ["Si", 0.6667, 1.0, 0.1097], ["Si", 0.8333, 0.3333, 0.1097], ["Si", 0.0, 0.6667, 0.1097], ["Si", 0.0, 0.1667, 0.1097], ["C", 0.1667, 0.6667, 0.1235], ["C", 0.3333, 0.0, 0.1235], ["C", 0.1667, 0.1667, 0.1235], ["C", 0.3333, 0.5, 0.1235], ["C", 0.5, 0.8333, 0.1235], ["C", 0.5, 0.3333, 0.1235], ["C", 0.6667, 0.6667, 0.1235], ["C", 0.8333, 0.0, 0.1235], ["C", 0.6667, 0.1667, 0.1235], ["C", 0.8333, 0.5, 0.1235], ["C", 0.0, 0.8333, 0.1235], ["C", 0.0, 0.3333, 0.1235], ["Si", 0.1667, 0.6667, 0.1646], ["Si", 0.3333, 0.0, 0.1646], ["Si", 0.1667, 0.1667, 0.1646], ["Si", 0.3333, 0.5, 0.1646], ["Si", 0.5, 0.8333, 0.1646], ["Si", 0.5, 0.3333, 0.1646], ["Si", 0.6667, 0.6667, 0.1646], ["Si", 0.8333, 0.0, 0.1646], ["Si", 0.6667, 0.1667, 0.1646], ["Si", 0.8333, 0.5, 0.1646], ["Si", 0.0, 0.8333, 0.1646], ["Si", 0.0, 0.3333, 0.1646], ["C", 1.0, 0.5, 0.1782], ["C", 0.1667, 0.8333, 0.1782], ["C", 0.0, 0.0, 0.1782], ["C", 0.1667, 0.3333, 0.1782], ["C", 0.3333, 0.6667, 0.1782], ["C", 0.3333, 0.1667, 0.1782], ["C", 0.5, 0.5, 0.1782], ["C", 0.6667, 0.8333, 0.1782], ["C", 0.5, 1.0, 0.1782], ["C", 0.6667, 0.3333, 0.1782], ["C", 0.8333, 0.6667, 0.1782], ["C", 0.8333, 0.1667, 0.1782], ["Si", 1.0, 0.5, 0.2195], ["Si", 0.1667, 0.8333, 0.2195], ["Si", 0.0, 0.0, 0.2195], ["Si", 0.1667, 0.3333, 0.2195], ["Si", 0.3333, 0.6667, 0.2195], ["Si", 0.3333, 0.1667, 0.2195], ["Si", 0.5, 0.5, 0.2195], ["Si", 0.6667, 0.8333, 0.2195], ["Si", 0.5, 1.0, 0.2195], ["Si", 0.6667, 0.3333, 0.2195], ["Si", 0.8333, 0.6667, 0.2195], ["Si", 0.8333, 0.1667, 0.2195], ["C", 0.1667, 0.6667, 0.2332], ["C", 0.3333, 0.0, 0.2332], ["C", 0.1667, 0.1667, 0.2332], ["C", 0.3333, 0.5, 0.2332], ["C", 0.5, 0.8333, 0.2332], ["C", 0.5, 0.3333, 0.2332], ["C", 0.6667, 0.6667, 0.2332], ["C", 0.8333, 0.0, 0.2332], ["C", 0.6667, 0.1667, 0.2332], ["C", 0.8333, 0.5, 0.2332], ["C", 0.0, 0.8333, 0.2332], ["C", 0.0, 0.3333, 0.2332], ["H", 0.1667, 0.6667, 0.2565], ["H", 0.3333, 0.0, 0.2565], ["H", 0.1667, 0.1667, 0.2565], ["H", 0.3333, 0.5, 0.2565], ["H", 0.5, 0.8333, 0.2565], ["H", 0.5, 0.3333, 0.2565], ["H", 0.6667, 0.6667, 0.2565], ["H", 0.8333, 0.0, 0.2565], ["H", 0.6667, 0.1667, 0.2565], ["H", 0.8333, 0.5, 0.2565], ["H", 0.0, 0.8333, 0.2565], ["H", 0.0, 0.3333, 0.2565], ["O", 0.3442, 0.2404, 0.7408], ["O", 0.4737, 0.9775, 0.835], ["La", 0.372, 0.2968, 0.7926], ["La", 0.9224, 0.8416, 0.6732], ["O", 0.0502, 0.4154, 0.7435], ["La", 0.0346, 0.6475, 0.7374], ["O", 0.1562, 0.3226, 0.9632], ["O", 0.9238, 0.2056, 0.7962], ["O", 0.828, 0.9958, 0.8995], ["O", 0.8495, 0.9524, 0.8359], ["O", 0.7754, 0.2174, 0.8542], ["La", 0.4164, 0.0744, 0.6666], ["O", 0.4994, 0.6718, 0.836], ["O", 0.8546, 0.2019, 0.6314], ["La", 0.7135, 0.0124, 0.6621], ["O", 0.9939, 0.5264, 0.966], ["O", 0.6577, 0.8156, 0.6337], ["O", 0.997, 0.1882, 0.683], ["O", 0.1678, 0.0362, 0.69], ["N", 0.1914, 0.6643, 0.7898], ["La", 0.1298, 0.6538, 0.8512], ["Hf", 0.83, 0.0037, 0.9426], ["O", 0.2678, 0.2452, 0.8395], ["La", 0.7765, 0.5717, 0.7965], ["La", 0.6052, 0.2065, 0.9376], ["O", 0.8124, 0.3909, 0.9143], ["O", 0.0129, 0.6817, 0.6861], ["O", 0.2644, 0.4341, 0.7815], ["Hf", 0.0709, 0.4348, 0.7892], ["O", 0.5769, 0.5604, 0.7712], ["La", 0.989, 0.71, 0.9335], ["O", 0.1653, 0.8853, 0.8426], ["O", 0.5179, 0.4999, 0.6325], ["O", 0.4986, 0.9941, 0.9651], ["O", 0.8408, 0.6729, 0.6339], ["La", 0.4659, 0.6079, 0.667], ["La", 0.8637, 0.1894, 0.7262], ["O", 0.0071, 0.5133, 0.6334], ["O", 0.1484, 0.325, 0.8955], ["O", 0.7996, 0.6692, 0.899], ["La", 0.4552, 0.6864, 0.7897], ["O", 0.1514, 0.9976, 0.8989], ["La", 0.9839, 0.2064, 0.8536], ["Hf", 0.179, 0.05, 0.7361], ["O", 0.8645, 0.3511, 0.6893], ["N", 0.3209, 0.1658, 0.6342], ["La", 0.3642, 0.4613, 0.8669], ["O", 0.7427, 0.8822, 0.7018], ["La", 0.9507, 0.8574, 0.8676], ["La", 0.3677, 0.808, 0.9304], ["La", 0.3573, 0.0937, 0.8665], ["O", 0.5152, 0.0249, 0.7727], ["La", 0.2607, 0.4115, 0.727], ["La", 0.6071, 0.9094, 0.8657], ["La", 0.2849, 0.9141, 0.7952], ["O", 0.2327, 0.8891, 0.7401], ["La", 0.6002, 0.6221, 0.9299], ["N", 0.8257, 0.1778, 0.9593], ["Hf", 0.1878, 0.1938, 0.6597], ["N", 0.6622, 0.832, 0.9601], ["O", 0.1092, 0.4405, 0.8348], ["O", 0.1832, 0.8372, 0.9641], ["O", 0.6796, 0.8691, 0.7621], ["O", 0.1582, 0.3345, 0.6323], ["O", 0.8953, 0.6201, 0.8439], ["O", 0.8012, 0.6434, 0.9648], ["O", 0.6465, 0.3063, 0.6329], ["O", 0.8687, 0.4323, 0.7826], ["Hf", 0.1834, 0.6967, 0.6614], ["O", 0.1343, 0.6486, 0.9031], ["O", 0.0262, 0.1101, 0.7401], ["O", 0.1783, 0.8405, 0.6335], ["O", 0.4738, 0.7074, 0.8977], ["O", 0.18, 0.5208, 0.682], ["O", 0.4805, 0.4657, 0.9655], ["O", 0.0007, 0.9996, 0.9619], ["O", 0.3202, 0.6425, 0.9647], ["O", 0.4564, 0.652, 0.726], ["O", 0.5929, 0.3429, 0.8196], ["La", 0.0304, 0.4, 0.93], ["La", 0.7197, 0.4242, 0.8729], ["N", 0.8818, 0.7439, 0.7534], ["O", 0.6148, 0.0843, 0.701], ["O", 0.6855, 0.6102, 0.696], ["La", 0.9154, 0.9808, 0.7847], ["Hf", 0.0084, 0.357, 0.6609], ["Hf", 0.6855, 0.7119, 0.7345], ["O", 0.5018, 0.0319, 0.9013], ["O", 0.0001, 0.0137, 0.6347], ["O", 0.3499, 0.8348, 0.6843], ["N", 0.4721, 0.3423, 0.8958], ["La", 0.685, 0.1848, 0.8062], ["O", 0.3734, 0.1694, 0.9651], ["O", 0.1686, 0.0471, 0.782], ["O", 0.3245, 0.667, 0.6327], ["La", 0.7541, 0.4755, 0.6666], ["La", 0.2433, 0.2076, 0.93], ["La", 0.4749, 0.8924, 0.7297], ["O", 0.5177, 0.999, 0.6322], ["O", 0.333, 0.3593, 0.6833]]}, "definitions": "The barrier for holes is the channel's valence edge less the insulator's, and that for electrons is the insulator's conduction edge less the channel's. By our own rule, the glass's valence edge passes over one filled level for every 20 anions, which in oxides usually puts it 0.2 to 0.7 eV under the highest, and with nitrogen can put it further. Its conduction edge passes over up to as many empty levels that are spread over fewer than ten atoms.", "notes_on_the_results": {"caveats": ["Half or more of this design's stacks partly crystallised, so its mean barriers aren't those of a wholly amorphous insulator."]}, "run_times": ["r²SCAN and HSE06 on the channel's crystal (8 atoms): 8 s on 16 vCPUs (Intel Xeon).", "melt, quench and vibrations of the glass with PET-MAD, 6 runs (91 atoms): 1,690 to 2,629 s each on 4 vCPUs (AMD EPYC).", "r²SCAN relaxation of the glass in the DFT code, 6 runs (91 atoms): 607 to 926 s each on 16 vCPUs (AMD EPYC, Intel Xeon).", "levels of the glass in the DFT code, once with HSE06 and twice with dielectric-dependent PBE0, 6 runs (91 atoms): 350 to 591 s each on 16 vCPUs (AMD EPYC, Intel Xeon).", "melt and quench of the insulator on the channel with PET-MAD, 10 runs (268 atoms): 697 to 2,381 s each on 16 vCPUs (AMD EPYC, Intel Xeon).", "r²SCAN relaxation of the stack in the DFT code, 10 runs (364 atoms): 300 to 1,022 s each on 16 vCPUs (AMD EPYC)."]}